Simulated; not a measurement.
{"formula": "CaPtInGa", "space_group": "Cmc2_1", "property": "orbital make-up of the electronic states", "method": {"name": "r²SCAN, with Löwdin's projections of the states", "program": "our DFT code", "known_error": "In our tests on 61 crystals, our DFT code and VASP agreed within 0.05 eV on a centre and 1 point on a share nine times in ten, but another choice of orbitals often changes a share by 10 to 60% of itself, and typically moves a centre by 0.1 eV, or by 0.3 for an early metal's d and 0.7 for a metal's p."}, "notes": ["Our DFT code projects the states on free atoms' orbitals, made orthogonal by Löwdin's method, and our own script averages over energy, so counts and shares are approximate.", "A shell's centre is the mean energy of the middle 80% of its filled states, over all its element's atoms, and its marks are the means around their 10% and 90% points. Its count includes its share of the bonds, so a formally empty shell has one too.", "Energies are from the Fermi level, and states are counted down to −12 eV, or −17 for In 5s, In 5p, Ga 4s and Ga 4p. A shell may have gaps between its marks, so its centre is a mean and needn't be a level. Weight in a distant band can pull a mark far out, and the centre too.", "Densities of states are of both spins, and are converged to about 5%, except beside narrow peaks and in dips. Those at the Fermi level are averaged over about 0.1 eV, so beside a steep edge they take in its tail.", "The rest of the states lies in shells that aren't named, such as most elements' outer s, or in no orbital, as between the atoms. Most metals' empty p shells aren't projected on, so their neighbours' counts and shares take in part of that weight.", "The empty d shell of Ca is projected on for the shares, and not for the counts.", "The d shell of Ca is wide enough to take in part of the neighbours' states, so its weight at the Fermi level can be too high.", "These states are calculated without spin–orbit coupling, which would split In 5p and Pt 5d."], "caution": "The crystal's structure or ground state is in some doubt; see the notes after the results.", "structure": {"cell": {"a": 4.349, "b": 10.377, "c": 7.385}, "sites": [["Ca", "4a", 0, 0.0729, 0], ["Pt", "4a", 0, 0.2118, 0.4784], ["In", "4a", 0, 0.3685, 0.1815], ["Ga", "4a", 0, 0.3429, 0.7868]], "relaxed_in": "r²SCAN", "starting_structure": "a calculated one from the Open Quantum Materials Database"}, "values": {"filled_shells": {"Pt 5d": {"electrons_per_atom": 9.1, "centre_eV": -3.47, "lower_mark_eV": -4.8, "upper_mark_eV": -2.1}, "In 5s": {"electrons_per_atom": 1.2, "centre_eV": -5.74, "lower_mark_eV": -8.6, "upper_mark_eV": -1.6}, "In 5p": {"electrons_per_atom": 2.3, "centre_eV": -2.96, "lower_mark_eV": -7.2, "upper_mark_eV": -0.4}, "Ga 4s": {"electrons_per_atom": 1.3, "centre_eV": -6.4, "lower_mark_eV": -8.8, "upper_mark_eV": -1.7}, "Ga 4p": {"electrons_per_atom": 2.4, "centre_eV": -2.99, "lower_mark_eV": -6.7, "upper_mark_eV": -0.5}}, "states_at_the_fermi_level_per_eV_per_atom": 0.4, "mean_states_per_eV_per_atom_in_ranges_from_the_fermi_level": {"−1.5 to 0 eV": 0.43, "−0.3 to 0 eV": 0.4, "0 to 0.3 eV": 0.39, "0 to 1.5 eV": 0.3}, "shares_at_the_fermi_level_percent": {"In 5p": 26, "Ga 4p": 26, "Ca 3d": 19, "Pt 5d": 12, "Ga 4s": 4, "In 5s": 3, "the rest": 9}, "states_at_the_fermi_level_per_eV_per_atom_of_its_element": {"Ca 3d": 0.31, "Pt 5d": 0.2, "In 5s": 0.052, "In 5p": 0.42, "Ga 4s": 0.063, "Ga 4p": 0.42}}, "ground_state": {"method": "r²SCAN", "program": "our DFT code", "energy_above_hull_meV_per_atom": 22, "magnetic_order": "none"}, "notes_on_the_results": {"notes": ["Within 1.5 eV of the Fermi level the density of states, per eV and atom and averaged over about 0.1 eV, is highest (0.52) at −0.75 eV. Within 1.5 eV of the Fermi level it is lowest (0.20) at +1.25 eV.", "The remaining notes are on the crystal's structure and ground state.", "The crystal lies 22 meV per atom above another structure of this formula, one from OQMD in space group C2/m."]}, "run_times": {"this_property": ["Our DFT code, r²SCAN single point with density of states, 2 runs (8 atoms, 405 k-points, 2,304-point k-mesh for the density of states): 28 to 41 s each on 16 vCPUs (AMD EPYC).", "Of these, the runs added for the analysis of the shells (methods run: r²SCAN) used 7.5 vCPU-minutes.", "Of these, the runs added for the analysis of the Fermi level (methods run: r²SCAN) used 11 vCPU-minutes.", "A calculation may also rest on runs that weren't added for it."]}}